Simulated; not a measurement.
{"formula": "KFeIrO6", "space_group": "C2", "property": "orbital make-up of the electronic states", "method": {"name": "r²SCAN+U (U = 2.5 eV on Fe), with Löwdin's projections of the states", "program": "our DFT code", "known_error": "In our tests on eleven compounds of Cr to Ni, VASP's U, which acts on other orbitals than our DFT code's, gave the d states 1 to 9 points more of the valence edge, in one made the lowest empty state another band's, and moved the d states' centre up by up to 0.4 eV and the anion's p down by up to 0.6 in the five where those were compared, while another choice of orbitals often changes a share by 10 to 60% of itself."}, "notes": ["Our DFT code projects the states on free atoms' orbitals, made orthogonal by Löwdin's method, and our own script averages over energy, so counts and shares are approximate.", "A shell's centre is the mean energy of the middle 80% of its filled states, over all its element's atoms, and its marks are the means around their 10% and 90% points. Its count includes its share of the bonds, so a formally empty shell has one too.", "What a shell has below the lowest energy that is counted, as in the 2s bands of N, O and F, is left out, so its count can be short.", "Energies are from the valence-band top, and states are counted down to −12 eV, or −17 for K 3p. A shell may have gaps between its marks, so its centre is a mean and needn't be a level. Weight in a distant band can pull a mark far out, and the centre too.", "The U lowers the filled states of the shell that it acts on and raises the empty ones, so these figures depend on its size.", "The shares of the highest filled and the lowest empty state are means over any states that are degenerate with them. Those within 0.3 eV can differ, since a flatter band nearby can outweigh that state.", "The rest of the states lies in shells that aren't named, such as most elements' outer s, or in no orbital, as between the atoms. Most metals' empty p shells aren't projected on, so their neighbours' counts and shares take in part of that weight.", "These states are calculated without spin–orbit coupling, which would split Ir 5d.", "The remaining notes are on the crystal's structure and ground state.", "The magnetic orders were compared without spin–orbit coupling, which is strong on Ir, and can change which is lowest.", "r²SCAN+U can choose the wrong magnetic order, or give one to a crystal that really has none."], "caution": "The crystal's structure or ground state is in some doubt; see the notes after the results.", "structure": {"cell": {"a": 5.319, "b": 8.621, "c": 5.859, "beta": 92.79}, "sites": [["K", "2a", 0, 0, 0], ["Fe", "2b", 0, 0.6808, 0.5], ["Ir", "2b", 0, 0.3378, 0.5], ["O", "4c", 0.1061, 0.5177, 0.6805], ["O", "4c", 0.184, 0.2187, 0.6977], ["O", "4c", 0.1958, 0.8222, 0.6684]], "relaxed_in": "r²SCAN+U (U = 2.5 eV on Fe)", "starting_structure": "a calculated one from the Alexandria database"}, "values": {"filled_shells": {"K 3p": {"electrons_per_atom": 6.0, "centre_eV": -11.38, "lower_mark_eV": -11.4, "upper_mark_eV": -11.3}, "Fe 3d": {"electrons_per_atom": 5.6, "centre_eV": -5.56, "lower_mark_eV": -7.3, "upper_mark_eV": -1.9}, "Ir 5d": {"electrons_per_atom": 5.8, "centre_eV": -5.66, "lower_mark_eV": -7.1, "upper_mark_eV": -1.0}, "O 2p": {"electrons_per_atom": 4.8, "centre_eV": -3.08, "lower_mark_eV": -6.6, "upper_mark_eV": -0.9}}, "shares_within_0.3_eV_of_the_valence_band_top_percent": {"O 2p": 68, "Ir 5d": 24, "Fe 3d": 6, "the rest": 2}, "shares_within_0.3_eV_of_the_conduction_band_bottom_percent": {"O 2p": 57, "Ir 5d": 34, "Fe 3d": 6, "the rest": 3}, "shares_of_the_highest_filled_state_percent": {"O 2p": 64, "Ir 5d": 27, "Fe 3d": 8, "the rest": 1}, "shares_of_the_lowest_empty_state_percent": {"O 2p": 52, "Ir 5d": 42, "Fe 3d": 3, "the rest": 4}}, "ground_state": {"method": "r²SCAN+U", "program": "our DFT code", "energy_above_hull_meV_per_atom": 107, "magnetic_order": "antiferromagnetic", "kind_of_order_is_decided_in_this_method": false}, "notes_on_the_results": {"notes": ["The highest energy at which K 3p holds most of the states is −11.29 eV, and the next band begins 3.75 eV above that.", "The remaining notes are on the crystal's structure and ground state.", "The crystal's relaxation began in space group P312 with 9 atoms in the primitive cell, and didn't keep that symmetry.", "The magnetic order is undecided, since the lowest states are too close to rank with confidence.", "The electrons with a U may settle in several states, and this is the lowest that a search found in this cell.", "The crystal has moments on Ir, which has no U, and in our tests on such compounds the gap in r²SCAN+U was typically a third of HSE06's."]}, "run_times": {"this_property": ["Our DFT code, r²SCAN+U single point with density of states (18 atoms, 147 k-points, 720-point k-mesh for the density of states, spin-polarised): 3.5 min on 16 vCPUs (Intel Xeon)."]}}